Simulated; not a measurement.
{"formula": "C4H4CdN6S4", "space_group": "C2/c", "property": "relaxed structure and formation energy", "method": {"name": "r²SCAN+rVV10", "program": "dft", "known_error": "On molecular and organic crystals with hydrogen in our tests, none with a Hubbard U, it put 14 formation energies 0.1 eV per atom below their measured enthalpies, and made volumes 5% too small, on average. Its competing phases and elements may have used any of our builds. Put on one zero, their energies agreed within 0.13 meV per atom in nine of ten, but about one magnetic run in fifty ended in another state."}, "notes": ["The hull is built from a list of measured and predicted phases of these elements, in the same method. Most of those were relaxed by a learned potential and then loosely by DFT, which in a few left the potential's cell as it was.", "The formation energy leaves out zero-point energy, which matters with so much hydrogen, and in our tests those of compounds rich in N–H bonds lay 0.06 to 0.19 eV per atom below their measured enthalpies.", "An organic compound can lie far above the hull and still keep, since its bonds change only over high barriers.", "The groups are judged by their atoms' distances, and leave out bonds to metals.", "A label such as C1 counts that element's sites, in the structure's order.", "The formation energy is relative to hcp Cd, graphite, N₂ molecules, H₂ molecules and orthorhombic S₈.", "Our list of phases has no other structure of this formula, so none was compared.", "The gap in r²SCAN+rVV10 is typically 20 to 30% too narrow, by our tests."], "structure": {"cell": {"a": 12.344, "b": 10.803, "c": 7.709, "beta": 93.05}, "sites": [["Cd", "4e", 0, 0.0816, 0.25], ["C", "8f", 0.1115, 0.3789, 0.6273], ["C", "8f", 0.1241, 0.1576, 0.58], ["N", "8f", 0.0543, 0.3411, 0.4874], ["N", "8f", 0.0631, 0.2169, 0.4632], ["N", "8f", 0.117, 0.4964, 0.6786], ["H", "8f", 0.0611, 0.4417, 0.1274], ["H", "8f", 0.1635, 0.4811, 0.2856], ["S", "8f", 0.1497, -0.001, 0.0668], ["S", "8f", 0.1789, 0.2578, 0.7397]], "relaxed_in": "r²SCAN+rVV10", "before_relaxation": {"source": "a measured one from the Crystallography Open Database", "space_group": "C2/c", "cell": {"a": 12.642, "b": 10.834, "c": 7.724, "beta": 92.8}, "sites": [["Cd", "4e", 0, 0.0826, 0.25], ["C", "8f", 0.1117, 0.3759, 0.6243], ["C", "8f", 0.123, 0.156, 0.5808], ["N", "8f", 0.0565, 0.3398, 0.4858], ["N", "8f", 0.065, 0.2136, 0.4627], ["N", "8f", 0.1172, 0.4936, 0.6767], ["H", "8f", 0.0834, 0.4501, 0.1182], ["H", "8f", 0.1546, 0.4871, 0.2687], ["S", "8f", 0.1475, 0.001, 0.0727], ["S", "8f", 0.176, 0.2562, 0.738]]}}, "values": {"formation_energy_eV_per_atom": 0.002, "energy_above_hull_meV_per_atom": 215, "cohesive_energy_eV_per_atom": 4.35, "band_gap_eV": 2.84, "gap_is_direct": false, "least_direct_gap_eV": 2.94, "density_g_per_cm3": 2.44, "volume_Å3_per_atom": 13.51, "magnetic_order": "none", "covalent_groups_of_non_metals_per_formula_unit": {"C2H2N3S2": 2}, "dimensions_of_bonding": 1, "is_polar": false, "nearest_neighbours_Å": {"N–H": 1.01, "C–N": 1.31, "C–S": 1.73, "Cd–N": 2.3}, "neighbours": {"Cd": "2 N at 2.30 Å (101° apart) and 4 S (2 at 2.55 and 2 at 3.11 Å)", "C1": "2 N at 1.32 and 1.33 Å (124° apart) and 1 S at 1.75 Å", "C2": "1 N at 1.31 Å and 2 S at 1.73 and 1.75 Å", "N1": "1 C at 1.32 Å and 1 N at 1.36 Å (C–N–N 112°)", "N2": "1 C at 1.31 Å, 1 N at 1.36 Å (C–N–N 116°) and 1 Cd at 2.30 Å", "N3": "2 H at 1.01 and 1.02 Å (120° apart) and 1 C at 1.33 Å", "H1": "1 N at 1.02 Å, facing 1 N at 1.96 Å (N–H···N 173°)", "H2": "1 N at 1.01 Å, facing 1 S at 2.52 Å (N–H···S 145°)", "S1": "1 C at 1.73 Å and 2 Cd at 2.55 and 3.11 Å", "S2": "2 C at 1.75 Å (88° apart)"}, "shortest_distances_of_other_pairs_Å": {"Cd–C": 3.01}, "lowest_mixture_of_other_formulas": [{"formula": "(NH4)2S5", "space_group": "P2_1/c", "share_of_atoms": 0.395, "formation_energy_eV_per_atom": -0.3, "structure_is_from": "the Materials Project"}, {"formula": "N2", "space_group": "P4_2/mnm", "share_of_atoms": 0.263, "formation_energy_eV_per_atom": -0.047, "structure_is_from": "the Materials Project"}, {"formula": "C", "share_of_atoms": 0.21}, {"formula": "CdS", "space_group": "P6_3mc", "share_of_atoms": 0.105, "formation_energy_eV_per_atom": -0.786, "structure_is_from": "the Materials Project"}, {"formula": "S", "share_of_atoms": 0.026}], "energy_above_that_mixture_meV_per_atom": 215}, "measured": ["Measured at an unlisted temperature: a = 12.642 Å, b = 10.834 Å, c = 7.724 Å and β = 92.80° (Gao et al., Acta Crystallographica E, 2009; COD 2222422). The relaxed volume is 2.9% smaller. In the measured cell, the relaxed fractional coordinates put every atom but H within 0.06 Å of its measured place, and every H within 0.31 Å. A measured place of H is often rough, above all where it was found with X-rays, which hardly see H and put it too near the atom that it is bonded to.", "Measured: volume 13.90 Å³/atom (293 K, diffraction)."], "notes_on_the_results": {"notes": ["DFT reaches this structure both by itself and after a learned potential has taken the relaxation's first steps. No distortion of lower symmetry was looked for, except any that an order of spins or orbitals brings, so the crystal may be unstable against one.", "Through its 2 N and 4 S, Cd shares edges with 2 Cd and 2 C, and corners with 2 C. Through its 2 N and 1 S, C1 shares a corner with 1 C (C–S–C 88°). Through its 1 N and 2 S, C2 shares an edge with 1 Cd, and corners with 1 Cd and 1 C (C–S–C 88°).", "The strongest bonds, judged by their lengths, form chains, and the shortest contact between those is N–H at 1.96 Å. Between atoms other than H it is N–N at 2.98 Å.", "The relaxed crystal is itself among the listed phases, one from the Materials Project, and the Materials Project or the COD lists a sample in its space group.", "No moments survive from a start with parallel spins.", "The band gap is indirect, from Γ to a point near k = (0.47, 0, −0.41). The least direct gap lies at a point near k = (0.45, 0.22, −0.46). Here k is in the reciprocal axes of the conventional cell."]}, "run_times": {"relaxation_and_ground_state": ["The learned potential PET-MAD, first guess at the structure, which DFT may not use (38 atoms): 17 s on 4 vCPUs (Intel Xeon).", "r²SCAN+rVV10 single point, 2 runs (38 atoms, 24 k-points, spin-polarised): 15 to 25 s each on 4 vCPUs (AMD EPYC 9R45).", "r²SCAN+rVV10 relaxation, 3 runs (38 atoms): from 8 s (18 k-points, 3 steps) to 26 s (24 k-points, 11 steps) on 16 vCPUs, summing to 51 s.", "r²SCAN+rVV10 relaxation (38 atoms, 18 k-points, 9 steps): 5 s on one H100 GPU.", "r²SCAN+rVV10 single point with band energies (38 atoms, 24 k-points, bands at 68 k-points): 12 s on 16 vCPUs (AMD EPYC).", "r²SCAN+rVV10 single point with band energies, 2 runs (38 atoms, 24 k-points): 28 s (bands at 17 k-points) and 45 s (bands at 41 k-points) on 4 vCPUs.", "Together these used 25 vCPU-minutes and 5 s of an H100."]}}